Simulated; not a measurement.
{"formula": "CsLa2AgSe4", "space_group": "Cmcm", "property": "spin–orbit splittings at the band edges", "method": {"name": "r²SCAN with spin–orbit coupling", "program": "dft", "known_error": "In our tests on 11 semiconductors with no atom heavier than tellurium, r²SCAN's split-off energies were typically 5% under the measured ones (in Carrier and Wei, arXiv:cond-mat/0403409), while its gaps are usually too narrow, and its spin splittings have had only one test against measurement (Sakano et al., arXiv:1205.3005)."}, "notes": ["The bands, and so the gap, were made self-consistent with spin–orbit coupling, with no atom moved.", "The crystal has an inversion, which with time reversal keeps every level twofold, so no band's spins are split.", "Coordinates of k are in the reciprocal axes of the conventional cell.", "The remaining notes are on the crystal's structure and ground state.", "r²SCAN+rVV10 puts Cu's and Ag's filled d levels too high, so such a compound's gap is typically 0.6 to 1.1 eV too narrow, and can close."], "caution": "Some of these results are doubtful; see the notes after them.", "values": {"r²SCAN_gap_without_the_coupling_eV": 1.7, "r²SCAN_gap_with_the_coupling_eV": 1.66, "valence_top_at": "Γ", "conduction_bottom_at": "zone-boundary point k = (0, 1, 0)", "valence_spin_splitting_meV": 0, "valence_spin_splitting_coefficient_α_eV_Å": 0, "conduction_spin_splitting_meV": 0, "conduction_spin_splitting_coefficient_α_eV_Å": 0}, "structure": {"cell": {"a": 4.409, "b": 14.926, "c": 15.13}, "sites": [["Cs", "4c", 0, 0.1133, 0.25], ["Ag", "4c", 0, 0.8375, 0.25], ["La", "8f", 0, 0.3674, 0.0633], ["Se", "4a", 0, 0, 0], ["Se", "4c", 0, 0.4338, 0.25], ["Se", "8f", 0, 0.2612, 0.6048]], "relaxed_in": "r²SCAN+rVV10", "starting_structure": "a calculated one, made by putting other elements into a structure from the Materials Project or the Crystallography Open Database and relaxing it with the learned potential PET-OMat"}, "ground_state": {"method": "r²SCAN+rVV10", "program": "dft", "energy_above_hull_meV_per_atom": 0, "magnetic_order": "none"}, "notes_on_the_results": {"notes": ["Without the coupling, the valence edge at Γ has three levels within 137 meV. With it, the second pair of levels there lies 83 meV lower than the first, and the third 263 meV lower. The closest fit to one threefold level has a split-off energy of 201 meV. That doesn't count as a value, since without the coupling another level lies only 172 meV beyond them, and may be among those pairs.", "Without the coupling, the conduction edge isn't a threefold level that lies clear of the other bands, so it gets no split-off energy."]}, "run_times": {"this_property": ["r²SCAN single point, 2 runs (16 atoms): 24 s (24 k-points) and 33 s (80 k-points) on 4 vCPUs (Intel Xeon).", "r²SCAN single point with band energies, 2 runs (16 atoms, 24 k-points): 15 s (bands at 24 k-points) and 22 s (bands at 60 k-points) on 16 vCPUs (Intel Xeon).", "r²SCAN+SOC single point with band energies (16 atoms, 24 k-points, with a search for the band edges over many further k-points): 53 s on 16 vCPUs (Intel Xeon).", "Together these used 28 vCPU-minutes."]}}